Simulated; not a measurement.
{"formula": "BiCdO2F", "space_group": "P2_1/m", "property": "spin–orbit splittings at the band edges", "method": {"name": "r²SCAN with spin–orbit coupling", "program": "dft", "known_error": "In our tests on 11 semiconductors with no atom heavier than tellurium, r²SCAN's split-off energies were typically 5% under the measured ones (in Carrier and Wei, arXiv:cond-mat/0403409), while its gaps are usually too narrow, and its spin splittings have had only one test against measurement (Sakano et al., arXiv:1205.3005)."}, "notes": ["The bands, and so the gap, were made self-consistent with spin–orbit coupling, with no atom moved.", "The crystal has an inversion, which with time reversal keeps every level twofold, so no band's spins are split.", "Coordinates of k are in the reciprocal axes of the conventional cell.", "The remaining notes are on the crystal's structure and ground state.", "Without spin–orbit coupling, a wide gap in r²SCAN+rVV10 of an oxide of Bi is typically within about 10% of the measured edge of absorption."], "structure": {"cell": {"a": 5.153, "b": 4.095, "c": 7.531, "beta": 94.25}, "sites": [["Bi", "2e", 0.2182, 0.25, 0.3783], ["Cd", "2e", 0.1846, 0.25, 0.8962], ["O", "2e", 0.9597, 0.25, 0.597], ["O", "2e", 0.9706, 0.25, 0.1484], ["F", "2e", 0.5851, 0.25, 0.8347]], "relaxed_in": "r²SCAN+rVV10", "starting_structure": "a calculated one from the Open Quantum Materials Database"}, "values": {"r²SCAN_gap_without_the_coupling_eV": 3.16, "r²SCAN_gap_with_the_coupling_eV": 3.08, "valence_top_at": "Γ", "conduction_bottom_at": "near k = (0.1, 0, −0.25)", "valence_spin_splitting_meV": 0, "valence_spin_splitting_coefficient_α_eV_Å": 0, "conduction_spin_splitting_meV": 0, "conduction_spin_splitting_coefficient_α_eV_Å": 0}, "ground_state": {"method": "r²SCAN+rVV10", "program": "dft", "energy_above_hull_meV_per_atom": 46, "magnetic_order": "none"}, "notes_on_the_results": {"notes": ["Without the coupling, neither edge is a threefold level that lies clear of the other bands, so no split-off energy is given."]}, "run_times": {"this_property": ["r²SCAN single point, 2 runs (10 atoms): 9 s (60 k-points) and 20 s (252 k-points) on 4 vCPUs (Intel Xeon).", "r²SCAN single point with band energies, 3 runs (10 atoms, 60 k-points): from 10 s (bands at 17 k-points) to 21 s (bands at 125 k-points) on 4 vCPUs (Intel Xeon), summing to 45 s.", "r²SCAN+SOC single point with band energies (10 atoms, 60 k-points, with a search for the band edges over many further k-points): 13 s on 16 vCPUs (Intel Xeon).", "Together these used 8.4 vCPU-minutes."]}}